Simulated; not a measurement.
{"material": "amorphous In₀.₆Y₀.₄O₁.₅ on GaN", "family": "amorphous insulators on GaN and silicon carbide", "design": {"channel": "GaN", "host": "In", "guest": "Y", "share": 0.4, "nitrogen": 0}, "what": "one cell of amorphous In₀.₆Y₀.₄O₁.₅", "formula": "In25Y17O63", "method": "Quenched from the melt with the learned potential PET-MAD, which also gave the vibrations, and relaxed with its cell in r²SCAN (our DFT code). The gap with vibrations is from one snapshot, so its difference from the gap at rest is noisy. A gap is at Γ. It passes over one filled level for every 20 anions, and up to as many empty ones that are spread over fewer than ten atoms. The optical permittivity is from r²SCAN in VASP.", "check_against_measurements": {"summary": "Barriers for holes were compared with 18 photoemission values from three groups, mostly of simple oxides on GaN. A change of insulator within one group's values was 0.63 eV off, against 1.03 eV for predicting no change, but among the metal oxides alone it was hardly better than predicting no change. Barriers for electrons failed the same check (1.6 eV off, no better than no change), and oxynitrides, the interface's own dipole and the other properties are unchecked.", "properties": {"barrier for holes": {"bar": "missed, with an error in a change of 0.63 eV, where 0.5 was allowed and predicting no change gives 1.03", "least_change_taken_as_resolved": "0.65 eV"}}, "failed": {"barrier for electrons": "an error in a change of 1.63 eV, against a bar of 0.50 and 1.60 for predicting no change"}}, "known_limit": "Against 12 measured cases on GaN and SiC, ten of this method's conduction edges were within about 0.8 eV, as often high as low. MgO's was about 3 eV too low, and that of an oxide of Al and Ti 1.5 eV too high. So a change in the barrier for electrons between insulators was no better than predicting none.", "caveats": ["By our own rule, a cell is partly crystallised if its cations' strongest Bragg peak is over half a perfect crystal's. Glassy ones have 0.15 to 0.4 of it, and some lie between.", "The hybrid's gaps of these glasses can miss those of real films by about 2 eV either way. Silica's is 9.9 eV against a measured 8.9 (Afanas'ev and Stesmans, 2000), and MgO's barriers on GaN are 2.3 eV for holes and 0.1 for electrons, against a measured 1.2 and 2.8 (Supardan and colleagues, 2019)."], "quench_ps": 13.8, "partly_crystallised": true, "density_g_cm3": 5.896, "optical_permittivity_zz": 4.084, "gap_ev": {"r2scan": 2.023, "hse06": 2.964, "dielectric_dependent_pbe0": 3.647, "dielectric_dependent_pbe0_with_vibrations": 3.413}, "cations": {"In": {"anions_around": 5.24, "median_bond_angstrom": 2.152}, "Y": {"anions_around": 6.647, "median_bond_angstrom": 2.32}}, "largest_force_left_ev_angstrom": 0.025, "structure_from_learned_potential": {"lattice_angstrom": [[11.526, 0.0, 0.0], [0.0, 11.526, 0.0], [0.0, 0.0, 11.526]], "sites_fractional": [["In", 0.0005, 0.8257, 0.166], ["O", 0.655, 0.9187, 0.3408], ["O", 0.3771, 0.3493, 0.3954], ["In", 0.5214, 0.4636, 0.9621], ["Y", 0.7765, 0.0329, 0.9848], ["O", 0.2066, 0.7937, 0.8124], ["O", 0.0035, 0.0036, 0.5695], ["Y", 0.6585, 0.0871, 0.4697], ["O", 0.5597, 0.2943, 0.9115], ["O", 0.0381, 0.9718, 0.276], ["O", 0.1226, 0.9498, 0.0214], ["O", 0.9479, 0.1479, 0.0398], ["O", 0.0105, 0.8006, 0.7042], ["O", 0.3779, 0.0245, 0.0829], ["Y", 0.0127, 0.8548, 0.4388], ["In", 0.8801, 0.2955, 0.9495], ["Y", 0.1024, 0.6324, 0.6733], ["O", 0.5064, 0.1044, 0.3486], ["In", 0.0456, 0.4263, 0.2799], ["In", 0.6409, 0.258, 0.2095], ["O", 0.3906, 0.5136, 0.8256], ["In", 0.8283, 0.3018, 0.4181], ["In", 0.3067, 0.6589, 0.9138], ["Y", 0.3702, 0.9477, 0.46], ["O", 0.72, 0.6514, 0.0803], ["O", 0.8947, 0.4784, 0.9904], ["O", 0.8821, 0.45, 0.5001], ["In", 0.4245, 0.724, 0.1623], ["O", 0.395, 0.2771, 0.1496], ["O", 0.7473, 0.968, 0.6299], ["O", 0.3173, 0.2449, 0.8896], ["O", 0.7748, 0.1466, 0.3259], ["In", 0.5333, 0.5797, 0.4111], ["In", 0.7667, 0.4887, 0.1359], ["O", 0.4474, 0.7681, 0.8484], ["Y", 0.6334, 0.7513, 0.9328], ["O", 0.0558, 0.6608, 0.4845], ["O", 0.259, 0.0575, 0.3356], ["O", 0.2976, 0.7846, 0.0521], ["Y", 0.3297, 0.4492, 0.2013], ["In", 0.5813, 0.9469, 0.7301], ["O", 0.7909, 0.3833, 0.8013], ["In", 0.032, 0.83, 0.8875], ["In", 0.2532, 0.4215, 0.5214], ["Y", 0.2407, 0.3895, 0.8016], ["Y", 0.2284, 0.9348, 0.1941], ["O", 0.3967, 0.5656, 0.0579], ["In", 0.8271, 0.7997, 0.6965], ["O", 0.4618, 0.046, 0.8301], ["O", 0.5342, 0.961, 0.5557], ["Y", 0.2395, 0.6799, 0.4117], ["In", 0.0781, 0.1065, 0.9196], ["In", 0.5272, 0.9799, 0.2064], ["In", 0.8069, 0.5616, 0.8479], ["O", 0.2843, 0.5906, 0.5905], ["O", 0.6341, 0.7633, 0.6929], ["O", 0.1946, 0.4843, 0.3594], ["O", 0.8369, 0.7657, 0.5214], ["O", 0.3504, 0.3189, 0.6428], ["O", 0.8247, 0.7427, 0.8659], ["O", 0.1524, 0.7713, 0.2686], ["O", 0.9908, 0.267, 0.3288], ["O", 0.6856, 0.6561, 0.3643], ["O", 0.612, 0.1112, 0.1], ["O", 0.6404, 0.3174, 0.3908], ["O", 0.7975, 0.3041, 0.1217], ["O", 0.5735, 0.1954, 0.6281], ["O", 0.0342, 0.2747, 0.8401], ["Y", 0.6461, 0.8076, 0.4981], ["O", 0.211, 0.0468, 0.8156], ["O", 0.0186, 0.718, 0.0259], ["Y", 0.9325, 0.1161, 0.227], ["Y", 0.9401, 0.3764, 0.6699], ["O", 0.8433, 0.9226, 0.1225], ["O", 0.2087, 0.8457, 0.5074], ["Y", 0.4768, 0.6349, 0.6895], ["O", 0.1473, 0.4461, 0.1288], ["O", 0.1591, 0.5535, 0.8693], ["O", 0.789, 0.1571, 0.8374], ["O", 0.4702, 0.7273, 0.5051], ["O", 0.9022, 0.7611, 0.3038], ["O", 0.398, 0.6014, 0.297], ["O", 0.5898, 0.4273, 0.1404], ["In", 0.4497, 0.1727, 0.9981], ["In", 0.8838, 0.0751, 0.6861], ["O", 0.5437, 0.4955, 0.5676], ["O", 0.8305, 0.2224, 0.5891], ["Y", 0.1549, 0.9431, 0.6635], ["O", 0.8931, 0.5149, 0.2636], ["In", 0.8795, 0.6146, 0.423], ["O", 0.6686, 0.929, 0.8842], ["In", 0.3542, 0.1527, 0.7296], ["In", 0.5074, 0.3264, 0.5252], ["Y", 0.7345, 0.7858, 0.2175], ["In", 0.0571, 0.5475, 0.0156], ["O", 0.9352, 0.5584, 0.7224], ["O", 0.9494, 0.9904, 0.8423], ["O", 0.5678, 0.8249, 0.1106], ["O", 0.3931, 0.8631, 0.2807], ["In", 0.3567, 0.193, 0.302], ["O", 0.6224, 0.5707, 0.8545], ["O", 0.3005, 0.0518, 0.5969], ["Y", 0.3258, 0.9218, 0.9175], ["In", 0.6626, 0.2632, 0.767], ["O", 0.1231, 0.4187, 0.6453]]}, "structure_after_r2scan": {"lattice_angstrom": [[11.4, 0.206, 0.103], [0.206, 11.839, 0.147], [0.103, 0.147, 11.254]], "sites_fractional": [["In", 0.009, 0.8407, 0.1621], ["O", 0.6602, 0.9112, 0.3318], ["O", 0.3737, 0.3414, 0.3958], ["In", 0.5198, 0.4641, 0.9555], ["Y", 0.7722, 0.03, 0.9787], ["O", 0.1944, 0.7974, 0.8233], ["O", 0.9989, 0.0067, 0.5646], ["Y", 0.6566, 0.0619, 0.4623], ["O", 0.5577, 0.2959, 0.8995], ["O", 0.0235, 0.9797, 0.2799], ["O", 0.1238, 0.9542, 0.0351], ["O", 0.9324, 0.1426, 0.0404], ["O", 0.006, 0.8002, 0.6938], ["O", 0.3826, 0.0264, 0.0857], ["Y", 0.0159, 0.8542, 0.4388], ["In", 0.8768, 0.2962, 0.9491], ["Y", 0.0981, 0.6321, 0.6772], ["O", 0.5001, 0.0997, 0.351], ["In", 0.0508, 0.4243, 0.3067], ["In", 0.6299, 0.2679, 0.1972], ["O", 0.382, 0.511, 0.8319], ["In", 0.8152, 0.3092, 0.4191], ["In", 0.2931, 0.6608, 0.9245], ["Y", 0.3572, 0.9658, 0.4607], ["O", 0.7223, 0.6472, 0.0686], ["O", 0.8971, 0.4744, 0.9838], ["O", 0.9106, 0.4501, 0.4688], ["In", 0.4307, 0.7216, 0.1704], ["O", 0.426, 0.2805, 0.1521], ["O", 0.7461, 0.9737, 0.6273], ["O", 0.3075, 0.2403, 0.9014], ["O", 0.7579, 0.1621, 0.3318], ["In", 0.5622, 0.5431, 0.408], ["In", 0.7722, 0.4903, 0.1362], ["O", 0.4384, 0.7626, 0.8506], ["Y", 0.6284, 0.7509, 0.9247], ["O", 0.0638, 0.6652, 0.486], ["O", 0.2479, 0.0715, 0.3293], ["O", 0.2994, 0.7896, 0.0649], ["Y", 0.3373, 0.4524, 0.2086], ["In", 0.577, 0.9498, 0.7254], ["O", 0.7901, 0.3852, 0.7998], ["In", 0.0101, 0.8174, 0.8855], ["In", 0.2605, 0.4307, 0.5322], ["Y", 0.2321, 0.3928, 0.8223], ["Y", 0.2313, 0.9392, 0.1996], ["O", 0.3939, 0.5707, 0.0624], ["In", 0.8207, 0.804, 0.6885], ["O", 0.456, 0.0469, 0.8287], ["O", 0.5256, 0.9438, 0.5495], ["Y", 0.2579, 0.6869, 0.4205], ["In", 0.0704, 0.0996, 0.925], ["In", 0.5293, 0.9759, 0.2035], ["In", 0.8059, 0.5611, 0.8442], ["O", 0.2857, 0.5938, 0.6021], ["O", 0.6322, 0.7669, 0.693], ["O", 0.2016, 0.4951, 0.3684], ["O", 0.8298, 0.7644, 0.5135], ["O", 0.3494, 0.3159, 0.6514], ["O", 0.8308, 0.7381, 0.8611], ["O", 0.1558, 0.7874, 0.2844], ["O", 0.9855, 0.2683, 0.3334], ["O", 0.7014, 0.6408, 0.3541], ["O", 0.6176, 0.1115, 0.0971], ["O", 0.6345, 0.3632, 0.3739], ["O", 0.8012, 0.3092, 0.1315], ["O", 0.5883, 0.1841, 0.6134], ["O", 0.0339, 0.2702, 0.8412], ["Y", 0.635, 0.7893, 0.488], ["O", 0.2074, 0.0426, 0.8211], ["O", 0.0299, 0.7189, 0.0357], ["Y", 0.9266, 0.131, 0.2339], ["Y", 0.9446, 0.3815, 0.666], ["O", 0.8422, 0.9042, 0.0988], ["O", 0.2153, 0.8492, 0.5165], ["Y", 0.4781, 0.6228, 0.6927], ["O", 0.1567, 0.4347, 0.1424], ["O", 0.1468, 0.5554, 0.8873], ["O", 0.7882, 0.1576, 0.8311], ["O", 0.4856, 0.6876, 0.5038], ["O", 0.9093, 0.7661, 0.299], ["O", 0.4133, 0.5938, 0.3036], ["O", 0.5951, 0.4366, 0.1265], ["In", 0.4559, 0.1694, 0.9909], ["In", 0.8793, 0.0802, 0.6812], ["O", 0.55, 0.4707, 0.5826], ["O", 0.8331, 0.241, 0.5943], ["Y", 0.145, 0.942, 0.6716], ["O", 0.9275, 0.5347, 0.2265], ["In", 0.8932, 0.6225, 0.4139], ["O", 0.667, 0.9253, 0.8801], ["In", 0.3338, 0.1534, 0.737], ["In", 0.5023, 0.3144, 0.5264], ["Y", 0.7437, 0.7764, 0.2036], ["In", 0.045, 0.5476, 0.051], ["O", 0.9232, 0.5601, 0.7023], ["O", 0.9532, 0.9864, 0.8383], ["O", 0.5686, 0.8219, 0.1078], ["O", 0.3975, 0.8611, 0.2933], ["In", 0.3547, 0.1948, 0.2949], ["O", 0.6199, 0.5735, 0.8464], ["O", 0.2835, 0.0622, 0.5987], ["Y", 0.3232, 0.9168, 0.9219], ["In", 0.6682, 0.2693, 0.7507], ["O", 0.126, 0.4272, 0.6578]]}, "run_times": ["r²SCAN and HSE06 on the channel's crystal in our DFT code (4 atoms): 11 s on 16 vCPUs (Intel Xeon).", "melt, quench and vibrations of the glass with PET-MAD, 6 runs (105 atoms): 1,404 to 2,245 s each on 4 vCPUs (AMD EPYC).", "r²SCAN relaxation of the glass in our DFT code, 6 runs (105 atoms): 129 to 662 s each on 16 vCPUs (AMD EPYC, Intel Xeon).", "levels of the glass in our DFT code, once with HSE06 and twice with dielectric-dependent PBE0, 6 runs (105 atoms): 390 to 559 s each on 16 vCPUs (Intel Xeon).", "melt and quench of the insulator on the channel with PET-MAD, 10 runs (292 atoms): 1,237 to 1,645 s each on 16 vCPUs (AMD EPYC).", "r²SCAN relaxation of the stack in our DFT code, 10 runs (382 atoms): 281 to 666 s each on 16 vCPUs (AMD EPYC, Intel Xeon)."]}